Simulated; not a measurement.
{"formula": "In2Se5", "space_group": "C2/m", "property": "effective masses", "method": {"name": "r²SCAN+rVV10 without spin–orbit coupling or phonons, as the bare bands' conductivity masses, averaged over each edge's carriers at 300 K", "program": "The DFT code and BoltzTraP2 26.3.1", "known_error": "In our tests against HSE06 with spin–orbit coupling, r²SCAN's mean masses were 8% off for the electrons of 12 semiconductors and 13% off for the holes of nine, which were mostly too light."}, "notes": ["A carrier's mass is the harmonic mean over directions.", "The distance to the next band is the least at one k-point, among the states within 0.1 eV of the edge.", "Spin–orbit coupling on its heavy atoms can change the masses markedly.", "Coordinates of k are in the reciprocal axes of the conventional cell."], "caution": "Some of these results are doubtful; see the notes after them.", "values": {"electron_mass_mₑ": 0.24, "electron_masses_by_direction_mₑ": {"along b": 0.14, "at 17° from c": 0.33, "at 17° from the normal to the bc plane": 0.43}, "electron_mass_within_layers_mₑ": 0.2, "electron_density_of_states_mass_mₑ": 0.4, "effective_density_of_conduction_states_at_300_K_per_cm3": 6.4e+18, "conduction_bottom_at": "near k = (0.48, 0, −0.31)", "distance_to_the_next_conduction_band_eV": 0.79, "hole_mass_mₑ": 1.2, "hole_masses_by_direction_mₑ": {"along b": 0.69, "at 5° from the normal to the ab plane": 1.4, "at 5° from a": 2.6}, "hole_mass_within_layers_mₑ": 0.94, "hole_density_of_states_mass_mₑ": 1.7, "effective_density_of_valence_states_at_300_K_per_cm3": 5.8e+19, "valence_top_at": "near k = (0.2, 0, 0.4)", "distance_to_the_next_valence_band_eV": 0.44}, "structure": {"cell": {"a": 12.684, "b": 3.935, "c": 9.192, "beta": 123.75}, "sites": [["In", "4i", 0.3883, 0, 0.6129], ["Se", "2a", 0, 0, 0], ["Se", "4i", 0.1761, 0, 0.6113], ["Se", "4i", 0.4022, 0, 0.0926]], "relaxed_in": "r²SCAN+rVV10", "starting_structure": "a calculated one from the Open Quantum Materials Database"}, "ground_state": {"method": "r²SCAN+rVV10", "program": "dft", "energy_above_hull_meV_per_atom": 55, "magnetic_order": "none"}, "notes_on_the_results": {"notes": ["HSE06 puts the valence top near k = (0, 0.22, 0), so the holes' masses may differ from these.", "The remaining notes are on the crystal's structure and ground state.", "Another structure of this formula, one built by analogy with a form of In₂Te₅, in space group Cc, lies 36 meV per atom below the crystal.", "At its size, the gap in r²SCAN+rVV10 is typically 20 to 40% too narrow, by our tests, and can be under half the real one."]}, "run_times": {"this_property": ["r²SCAN+rVV10 single point with band energies, 2 runs (7 atoms, 60 k-points): 6 s (bands at 2 k-points) and 15 s (bands at 88 k-points) on 4 vCPUs (AMD EPYC).", "r²SCAN+rVV10 single point with band energies, 4 runs (7 atoms, 60 k-points): from 8 s (bands at 257 k-points) to 12 s (bands at 278 k-points) on 16 vCPUs (AMD EPYC), summing to 39 s.", "BoltzTraP2, band interpolation and Boltzmann transport (7 atoms, 3 bands, 583 irreducible k-points): 9 s on 4 vCPUs (AMD EPYC).", "Together these used 12 vCPU-minutes."]}}